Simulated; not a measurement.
{"formula": "Ir2Pd3", "space_group": "R-3m", "property": "orbital make-up of the electronic states", "method": {"name": "r²SCAN, with Löwdin's projections of the states", "program": "our DFT code", "known_error": "In our tests on 61 crystals, our DFT code and VASP agreed within 0.05 eV on a centre and 1 point on a share nine times in ten, but another choice of orbitals often changes a share by 10 to 60% of itself, and typically moves a centre by 0.1 eV, or by 0.3 for an early metal's d and 0.7 for a metal's p."}, "notes": ["Our DFT code projects the states on free atoms' orbitals, made orthogonal by Löwdin's method, and our own script averages over energy, so counts and shares are approximate.", "A shell's centre is the mean energy of the middle 80% of its filled states, over all its element's atoms, and its marks are the means around their 10% and 90% points. Its count includes its share of the bonds, so a formally empty shell has one too.", "Energies are from the Fermi level, and states are counted down to −12 eV. A shell may have gaps between its marks, so its centre is a mean and needn't be a level. Weight in a distant band can pull a mark far out, and the centre too.", "Densities of states are of both spins, and are converged to about 5%, except beside narrow peaks and in dips. Those at the Fermi level are averaged over about 0.1 eV, so beside a steep edge they take in its tail.", "The rest of the states lies in shells that aren't named, such as most elements' outer s, or in no orbital, as between the atoms. Most metals' empty p shells aren't projected on, so their neighbours' counts and shares take in part of that weight.", "These states are calculated without spin–orbit coupling, which would split Ir 5d."], "structure": {"cell": {"a": 2.744, "c": 33.53}, "sites": [["Ir", "6c", 0, 0, 0.1984], ["Pd", "3a", 0, 0, 0], ["Pd", "6c", 0, 0, 0.4014]], "relaxed_in": "r²SCAN", "starting_structure": "a calculated one from the Alexandria database"}, "values": {"filled_shells": {"Ir 5d": {"electrons_per_atom": 7.8, "centre_eV": -3.84, "lower_mark_eV": -6.7, "upper_mark_eV": -0.9}, "Pd 4d": {"electrons_per_atom": 9.2, "centre_eV": -2.78, "lower_mark_eV": -5.0, "upper_mark_eV": -0.6}}, "states_at_the_fermi_level_per_eV_per_atom": 1.26, "mean_states_per_eV_per_atom_in_ranges_from_the_fermi_level": {"−1.5 to 0 eV": 1.34, "−0.3 to 0 eV": 1.26, "0 to 0.3 eV": 1.17, "0 to 1.5 eV": 0.73}, "shares_at_the_fermi_level_percent": {"Pd 4d": 56, "Ir 5d": 37, "the rest": 6}, "states_at_the_fermi_level_per_eV_per_atom_of_its_element": {"Ir 5d": 1.17, "Pd 4d": 1.19}}, "ground_state": {"method": "r²SCAN", "program": "our DFT code", "energy_above_hull_meV_per_atom": 31, "magnetic_order": "none"}, "notes_on_the_results": {"notes": ["Within 1.5 eV of the Fermi level the density of states, per eV and atom and averaged over about 0.1 eV, is highest (1.48) at the lower end of that range. Within 1.5 eV of the Fermi level it is lowest (0.25) at the upper end of that range."]}, "run_times": {"this_property": ["Our DFT code, r²SCAN single point with density of states (5 atoms, 15×15×15 k-mesh, 27×27×27 k-mesh for the density of states): 36 s on 16 vCPUs (AMD EPYC)."]}}